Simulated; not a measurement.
{"formula": "Zr2Ga3", "space_group": "Fdd2", "property": "vacancy", "of": {"defect": "Ga vacancy", "site": ["Ga", "16b", 0.0703, 0.1169, 0.5093], "charge": 0}, "method": {"name": "r²SCAN supercell, relaxed in a fixed cell", "program": "dft", "known_error": "In 25 pure metals the vacancy's energy was 0.3 eV from the measured one on average and up to 1.1 eV off; no alloy or metallic compound was checked, and of magnetic compounds only two oxides, whose O vacancies were 0.3 and 0.9 eV too high."}, "notes": ["It is in a supercell of 60 atoms that repeats every 9.5 Å.", "In the compound the chemical potential of Ga is at most its element's, and wherever it is lower, the vacancy costs less by as much.", "An element's sites are numbered in the order in which the structure lists them."], "values": {"formation_energy_with_its_atom_put_in_its_element_eV": 2.24, "the_same_with_no_atom_moved_eV": 2.37, "element_as": "α-Ga (space group Cmce)", "change_of_net_moment_muB": 0.0}, "structure": {"cell": {"a": 9.459, "b": 13.804, "c": 5.497}, "sites": [["Zr", "16b", 0.0714, 0.198, 0], ["Ga", "8a", 0, 0, 0.1412], ["Ga", "16b", 0.0703, 0.1169, 0.5093]], "relaxed_in": "r²SCAN", "starting_structure": "a calculated one from the Materials Project"}, "ground_state": {"method": "r²SCAN", "program": "dft", "energy_above_hull_meV_per_atom": 0, "magnetic_order": "none"}, "notes_on_the_results": {"notes": ["Of the sites that DFT relaxed, the cheapest is Ga2.", "Relaxing moves the nearest atoms: 4 Ga by 0.04 to 0.14 Å inwards; 6 Zr by 0.01 Å inwards on average.", "A learned potential (PET-OMat) gave DFT its first guesses, and found no other low minimum by pushing the atoms around this vacancy. Also relaxed: Ga1, 0.11 eV higher (its largest move is Ga's 0.31 Å and its shortest new contact is Ga–Ga at 3.41 Å)."]}, "run_times": {"this_property": ["The learned potential PET-OMat, relaxations of a supercell with a vacancy (59 atoms, 2 defect positions): 19 s on 16 vCPUs (AMD EPYC).", "r²SCAN relaxation in a fixed cell, 4 runs (3×3×3 k-mesh): from 55 s (59 atoms, 4 steps) to 1.8 min (59 atoms, 5 steps) on 16 vCPUs (AMD EPYC), summing to 5.1 min.", "r²SCAN single point, 11 runs: from 13 s (10 atoms, 864 k-points) to 5.6 min (59 atoms, 144 k-points) on 16 vCPUs (AMD EPYC), summing to 31 min.", "r²SCAN single point (10 atoms, 162 k-points): 13 s on 4 vCPUs (AMD EPYC).", "Together these used 9.7 vCPU-hours.", "Its runs, timed or not, include those on the perfect crystal, but not any shared ones behind its element's energy."]}}